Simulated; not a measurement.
{"formula": "SrCaMgAs2", "space_group": "Cmc2_1", "property": "Raman spectrum", "method": {"name": "harmonic modes at Γ, from force constants by displacements in r²SCAN+rVV10, and Born charges and Raman tensors by perturbation theory in r²SCAN, with Placzek's formula for a powder's areas at 532 nm and 300 K, off resonance", "program": "The DFT code, with our own scripts for the modes, their symmetries and their areas", "known_error": "In our tests on 40 insulators, half of 110 measured Raman lines were met within 1.4%, and nine in ten within 7%; the line of largest area was the one that is measured strongest in 8 of 10 crystals (whose spectra we took from memory), and no efficiency was set against a measured one."}, "notes": ["Strongest means of largest area. Widths aren't calculated, and a narrow line may stand taller.", "Only a few kinds of bond are examined in naming a mode's motion, so it may also stretch others.", "Stability away from Γ wasn't calculated.", "The remaining notes are on the crystal's structure and ground state.", "The gap in r²SCAN+rVV10 is typically 20 to 30% too narrow, by our tests."], "caution": "Some of these results are doubtful; see the notes after them.", "values": {"lines_allowed_by_symmetry": 27, "strongest_line_cm-1": 77, "strongest_line_percent_of_area": 16, "strongest_line_efficiency_1e-9_per_cm_per_sr": 310, "total_efficiency_1e-9_per_cm_per_sr": 2000, "lines": [{"frequency_cm-1": 77, "symmetry": "A1", "area_percent_of_strongest": 100, "kinetic_energy_and_motion": "Sr 68%, As 24%"}, {"frequency_cm-1": 87, "symmetry": "A2", "area_percent_of_strongest": 11, "kinetic_energy_and_motion": "Sr 82%, As 17%"}, {"frequency_cm-1": 93, "symmetry": "B2", "area_percent_of_strongest": 2, "kinetic_energy_and_motion": "Sr 64%, As 30%"}, {"frequency_cm-1": 93, "symmetry": "A1", "area_percent_of_strongest": 6, "kinetic_energy_and_motion": "As 53%, Sr 31%"}, {"frequency_cm-1": 98, "symmetry": "B1", "area_percent_of_strongest": 2, "kinetic_energy_and_motion": "Sr 59%, As 24%, Ca 16%"}, {"frequency_cm-1": 100, "symmetry": "B2", "area_percent_of_strongest": 3, "kinetic_energy_and_motion": "As 62%, Sr 31%"}, {"frequency_cm-1": 113, "symmetry": "A1", "area_percent_of_strongest": 45, "kinetic_energy_and_motion": "As 72%, Ca 17%"}, {"frequency_cm-1": 124, "symmetry": "A2", "area_percent_of_strongest": 55, "kinetic_energy_and_motion": "As 81%"}, {"frequency_cm-1": 135, "symmetry": "A1", "area_percent_of_strongest": 55, "kinetic_energy_and_motion": "Sr 48%, As 38%"}, {"frequency_cm-1": 136, "symmetry": "A2", "area_percent_of_strongest": 3, "kinetic_energy_and_motion": "As 86%"}, {"frequency_cm-1": 137, "symmetry": "B2", "area_percent_of_strongest": 20, "kinetic_energy_and_motion": "As 50%, Sr 49%"}, {"frequency_cm-1": 138, "symmetry": "B1", "area_percent_of_strongest": 13, "kinetic_energy_and_motion": "As 80%"}, {"frequency_cm-1": 156, "symmetry": "B2", "area_percent_of_strongest": 12, "kinetic_energy_and_motion": "As 82%"}, {"frequency_cm-1": 157, "symmetry": "A1", "area_percent_of_strongest": 42, "kinetic_energy_and_motion": "As 89%"}, {"frequency_cm-1": 167, "symmetry": "B2", "area_percent_of_strongest": 20, "kinetic_energy_and_motion": "As 74%"}, {"frequency_cm-1": 167, "symmetry": "A2", "area_percent_of_strongest": 6, "kinetic_energy_and_motion": "Ca 99%"}, {"frequency_cm-1": 174, "symmetry": "A1", "area_percent_of_strongest": 9, "kinetic_energy_and_motion": "Ca 56%, As 22%"}, {"frequency_cm-1": 187, "symmetry": "A1", "area_percent_of_strongest": 80, "kinetic_energy_and_motion": "Ca 69%, As 26%"}, {"frequency_cm-1": 191, "symmetry": "B1", "area_percent_of_strongest": 16, "kinetic_energy_and_motion": "Ca 66%, As 32%"}, {"frequency_cm-1": 193, "symmetry": "B2", "area_percent_of_strongest": 16, "kinetic_energy_and_motion": "Mg 41%, Ca 31%, As 26%"}, {"frequency_cm-1": 208, "symmetry": "B2", "area_percent_of_strongest": 12, "kinetic_energy_and_motion": "Ca 74%, As 16%"}, {"frequency_cm-1": 212, "symmetry": "A1", "area_percent_of_strongest": 36, "kinetic_energy_and_motion": "Mg 78%, As 17%; stretches Mg–As"}, {"frequency_cm-1": 269, "symmetry": "B2", "area_percent_of_strongest": "<1", "kinetic_energy_and_motion": "Mg 58%, Ca 37%; stretches Mg–As"}, {"frequency_cm-1": 283, "symmetry": "B2", "area_percent_of_strongest": 13, "kinetic_energy_and_motion": "Mg 67%, Ca 25%; stretches Mg–As"}, {"frequency_cm-1": 292, "symmetry": "A1", "area_percent_of_strongest": 56, "kinetic_energy_and_motion": "Mg 79%; stretches Mg–As"}, {"frequency_cm-1": 303, "symmetry": "A2", "area_percent_of_strongest": 3, "kinetic_energy_and_motion": "Mg 84%, As 15%; stretches Mg–As"}, {"frequency_cm-1": 304, "symmetry": "B1", "area_percent_of_strongest": 2, "kinetic_energy_and_motion": "Mg 82%; stretches Mg–As"}], "optical_modes_by_where_symmetry_allows_them": {"Raman": "5A2", "Raman and infrared": "9A1 + 4B1 + 9B2"}, "mean_electronic_permittivity": 7.73}, "structure": {"cell": {"a": 4.376, "b": 16.999, "c": 7.066}, "sites": [["Sr", "4a", 0, 0.1994, 0], ["Ca", "4a", 0, 0.0282, 0.309], ["Mg", "4a", 0, 0.404, 0.1455], ["As", "4a", 0, 0.1695, 0.5476], ["As", "4a", 0, 0.4419, 0.519]], "relaxed_in": "r²SCAN+rVV10", "starting_structure": "a calculated one, made by putting other elements into a structure from the Materials Project or the Crystallography Open Database and relaxing it with the learned potential PET-OMat"}, "ground_state": {"method": "r²SCAN+rVV10", "program": "dft", "energy_above_hull_meV_per_atom": 0, "magnetic_order": "none"}, "notes_on_the_results": {"notes": ["The line at 187 cm⁻¹ is 80% as strong as the strongest, so a small error could make them change places.", "In the vibration at 77 cm⁻¹, with the largest move of an atom taken as 0.1 Å, the first-order changes of length include −0.03 to +0.03 Å for Ca–As (2.93 to 3.04 Å long, and changing most at 3.02) and −0.12 to +0.02 Å for Sr–As (3.14 to 3.25 Å long, and changing most at 3.24).", "For the three strongest lines, the sites with at least 15% of the kinetic energy are: Sr (68%) in the A1 line at 77 cm⁻¹; Ca (69%) and As2 (20%) in the A1 line at 187 cm⁻¹; Mg (79%) in the A1 line at 292 cm⁻¹. An element's sites are numbered in the structure's order.", "With a least direct gap of only 1.56 eV in r²SCAN+rVV10, the Raman strengths are rough, and in our test a gap of 1.2 eV gave ZnO the wrong strongest line. They grow fast as a gap narrows, so any error in the gap shows in them, and a laser of 2.33 eV that is near the real gap, or above it, gives other strengths, by resonance.", "Polar modes are given at their transverse frequencies, with only the Raman area that is scattered within about 15 cm⁻¹ of those. Their longitudinal and oblique waves scatter at other frequencies, up to 322 cm⁻¹, and are left out of the lines, the total and the shares."]}, "run_times": {"this_property": ["r²SCAN+rVV10 finite-difference Γ-point phonons with their ground state (10 atoms, 60 k-points): 2.0 min on 16 vCPUs (Intel Xeon).", "r²SCAN DFPT permittivity and Born charges with their ground state (10 atoms, 60 k-points, 300-point k-mesh for the density and further k-points of its own for the field's response): 70 s on 16 vCPUs (AMD EPYC).", "r²SCAN DFPT Raman tensors and χ⁽²⁾ with their ground state (10 atoms, 48 k-points, 384-point k-mesh for the density and further k-points of its own for the field's response): 6.6 min on 16 vCPUs (AMD EPYC).", "Together these used 2.6 vCPU-hours."]}}